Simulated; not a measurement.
{"material": "amorphous Al₀.₉Mg₀.₁O₁.₄₅ on InP", "family": "amorphous insulators on silicon, germanium and other cubic channels", "design": {"channel": "InP", "host": "Al", "guest": "Mg", "share": 0.1, "nitrogen": 0}, "what": "one periodic stack of amorphous Al₀.₉Mg₀.₁O₁.₄₅ and InP(001), with two interfaces", "formula": "Al64In48Mg7O115P40", "method": "A stack is periodic, with two abrupt interfaces on InP(001), and has no native oxide, interlayer, hydrogen or fixed charge. Both of the channel's faces end in In. The insulator has just enough extra anions to take the electrons of the faces' cut bonds. The insulator was melted and quenched between the faces by the learned potential PET-MAD, with every mass set to 25 u, under restraints that keep the channel whole, its back bonds free of anions, the anions apart and the film unpolarised. Then r²SCAN relaxed it for up to about eight steps at one k-point, with the channel's inner planes held, and lined up the two sides by the potentials at their atoms. The insulator's edges are medians over 6 cells of the glass alone, which PET-MAD quenched and r²SCAN relaxed. They are from PBE0 with 1/ε∞ of exact exchange, in one snapshot of PET-MAD's zero-point and 300 K vibrations. The channel's edges are HSE06's at r²SCAN's lattice, with the valence edge raised as spin–orbit coupling raises r²SCAN's. The code is our DFT code, but for the channel's lattice and spin–orbit shift and the glass's ε∞, which are VASP's.", "check_against_measurements": {"summary": "This method failed its check, against internal photoemission from one group on 12 channels and photoemission from seven groups on silicon. Between channels, a change in the insulator's conduction edge over the channel's valence edge was 0.68 eV off (root mean square), where 0.5 was allowed and predicting no change gives 0.70. A change of insulator was 0.69 eV off for electrons, against 0.64, and 0.87 for holes, against 0.92. Without silica, both were about twice as far off as predicting no change. Against internal photoemission, the conduction edges of insulators other than silica lay 0.5 eV too low on silicon, on average, and 0.5 eV too high on germanium. Barriers for holes were 0.7 eV too high on average, and Al₂O₃'s and HfO₂'s on silicon 0.9 to 2.3 eV too high. Nine of the alloy channels weren't compared, SiGe among them. The channel's gap, which the barrier for electrons subtracts, is unchecked, as are the density, the permittivity and the bonds.", "properties": {}}, "caveats": ["The potential feels no long-range field, and it sets where the ions near the interface end up, and so the interface's dipole. Melting eight pairs again in r²SCAN moved their mean barriers by up to 0.7 eV, and the standard errors leave that out.", "A stack has a gap if r²SCAN gives it over 0.3 eV at its one k-point. The others are averaged in, and the mean is unsound if they are the majority.", "By our own rule, a cell is partly crystallised if its cations' strongest Bragg peak is over half a perfect crystal's. Glassy ones have 0.15 to 0.4 of it, and some lie between.", "The hybrid's gaps of these glasses can miss those of real films by about 2 eV either way. Silica's is 9.9 eV against a measured 8.9 (Afanas'ev and Stesmans, 2000)."], "against_photoemission": "This very pair wasn't compared. In the check's Al₂O₃ on InP, the insulator's conduction edge over the channel's valence edge is within 0.1 eV of one group's measured value, and the barrier for holes is 1.08 eV above what follows from that group's gap of the insulator. This design may miss by another amount.", "this_stack": {"electron_barrier_ev": 2.407, "hole_barrier_ev": 3.345, "r2scan_gap_at_one_k_point_ev": 1.704}, "mean_of_all_stacks": {"electron_barrier_ev": 2.749, "hole_barrier_ev": 3.005, "percent_with_a_gap": 90.0}, "partly_crystallised": false, "strongest_bragg_peak_of_the_cations": 0.147, "mean_atom_of_the_channel_faces": {"bonds_to_insulator_anions": 2.438, "bonds_to_insulator_cations": 0.625, "bonds_along_the_face": 0.0, "share_with_under_four_bonds": 0.0}, "largest_force_left_ev_angstrom": 0.087, "quench_ps": 13.8, "structure_from_learned_potential": {"lattice_angstrom": [[11.81, 0.0, 0.0], [0.0, 11.81, 0.0], [0.0, 0.0, 32.697]], "sites_fractional": [["In", 0.0023, 0.0233, 0.4519], ["In", 0.2586, 0.2654, 0.4505], ["In", 0.9847, 0.4972, 0.4485], ["In", 0.269, 0.7925, 0.4484], ["In", 0.4996, 0.0384, 0.4636], ["In", 0.7501, 0.2682, 0.4395], ["In", 0.4937, 0.5162, 0.4589], ["In", 0.7789, 0.7928, 0.4452], ["P", 0.1261, 0.3823, 0.4066], ["P", 0.3802, 0.1345, 0.4076], ["P", 0.1219, 0.8902, 0.4064], ["P", 0.3774, 0.6376, 0.4096], ["P", 0.6156, 0.3973, 0.4049], ["P", 0.8786, 0.1338, 0.4026], ["P", 0.62, 0.8987, 0.4115], ["P", 0.8714, 0.6347, 0.4042], ["In", 0.0077, 0.2558, 0.36], ["In", 0.2554, 0.0071, 0.3616], ["In", 0.0051, 0.754, 0.3613], ["In", 0.2556, 0.5077, 0.3626], ["In", 0.503, 0.2569, 0.3613], ["In", 0.7501, 0.0032, 0.3612], ["In", 0.5086, 0.7587, 0.3638], ["In", 0.7512, 0.5062, 0.3599], ["P", 0.125, 0.125, 0.316], ["P", 0.375, 0.375, 0.316], ["P", 0.125, 0.625, 0.316], ["P", 0.375, 0.875, 0.316], ["P", 0.625, 0.125, 0.316], ["P", 0.875, 0.375, 0.316], ["P", 0.625, 0.625, 0.316], ["P", 0.875, 0.875, 0.316], ["In", 0.0, 0.0, 0.2709], ["In", 0.25, 0.25, 0.2709], ["In", 0.0, 0.5, 0.2709], ["In", 0.25, 0.75, 0.2709], ["In", 0.5, 0.0, 0.2709], ["In", 0.75, 0.25, 0.2709], ["In", 0.5, 0.5, 0.2709], ["In", 0.75, 0.75, 0.2709], ["P", 0.125, 0.375, 0.2257], ["P", 0.375, 0.125, 0.2257], ["P", 0.125, 0.875, 0.2257], ["P", 0.375, 0.625, 0.2257], ["P", 0.625, 0.375, 0.2257], ["P", 0.875, 0.125, 0.2257], ["P", 0.625, 0.875, 0.2257], ["P", 0.875, 0.625, 0.2257], ["In", 0.0, 0.25, 0.1806], ["In", 0.25, 0.0, 0.1806], ["In", 0.0, 0.75, 0.1806], ["In", 0.25, 0.5, 0.1806], ["In", 0.5, 0.25, 0.1806], ["In", 0.75, 0.0, 0.1806], ["In", 0.5, 0.75, 0.1806], ["In", 0.75, 0.5, 0.1806], ["P", 0.125, 0.125, 0.1354], ["P", 0.375, 0.375, 0.1354], ["P", 0.125, 0.625, 0.1354], ["P", 0.375, 0.875, 0.1354], ["P", 0.625, 0.125, 0.1354], ["P", 0.875, 0.375, 0.1354], ["P", 0.625, 0.625, 0.1354], ["P", 0.875, 0.875, 0.1354], ["In", 0.0087, 0.9913, 0.0906], ["In", 0.2545, 0.2484, 0.0906], ["In", 0.9975, 0.4988, 0.0881], ["In", 0.2481, 0.7525, 0.0908], ["In", 0.5032, 0.9924, 0.0901], ["In", 0.7569, 0.2488, 0.0919], ["In", 0.4959, 0.5028, 0.0903], ["In", 0.7549, 0.7476, 0.0882], ["P", 0.1406, 0.3834, 0.0458], ["P", 0.3776, 0.1158, 0.0436], ["P", 0.1416, 0.8811, 0.0425], ["P", 0.3676, 0.6297, 0.0448], ["P", 0.6407, 0.3899, 0.0504], ["P", 0.8824, 0.1194, 0.0488], ["P", 0.6292, 0.8749, 0.0427], ["P", 0.8748, 0.6252, 0.0392], ["In", 0.0381, 0.2222, 0.0119], ["In", 0.2685, 0.9964, 0.9881], ["In", 0.0088, 0.7619, 0.9992], ["In", 0.2318, 0.5493, 0.9912], ["In", 0.5419, 0.2282, 0.0179], ["In", 0.7563, 0.0087, 0.9999], ["In", 0.498, 0.748, 0.9997], ["In", 0.7245, 0.5179, 0.9923], ["Mg", 0.7336, 0.0065, 0.6166], ["O", 0.0771, 0.4128, 0.7257], ["O", 0.1365, 0.4337, 0.8112], ["O", 0.4307, 0.1429, 0.6889], ["Al", 0.4674, 0.446, 0.6153], ["Al", 0.372, 0.9232, 0.7067], ["Al", 0.2476, 0.3478, 0.8331], ["O", 0.0791, 0.6155, 0.7618], ["O", 0.7956, 0.8732, 0.5745], ["O", 0.3674, 0.1941, 0.7654], ["O", 0.3189, 0.7699, 0.8961], ["O", 0.2003, 0.5358, 0.6636], ["Al", 0.2935, 0.1817, 0.7177], ["O", 0.0138, 0.7775, 0.5376], ["O", 0.8852, 0.8752, 0.9797], ["Mg", 0.6043, 0.2053, 0.6171], ["O", 0.573, 0.156, 0.905], ["Al", 0.1332, 0.2548, 0.6163], ["Al", 0.4311, 0.5102, 0.7757], ["Al", 0.6602, 0.2708, 0.9395], ["Al", 0.8109, 0.4359, 0.6984], ["O", 0.6231, 0.1658, 0.74], ["O", 0.3037, 0.3114, 0.6853], ["Al", 0.645, 0.6331, 0.6156], ["O", 0.7955, 0.6399, 0.6138], ["Al", 0.9487, 0.9233, 0.7728], ["Al", 0.6181, 0.625, 0.7128], ["O", 0.4936, 0.375, 0.7443], ["O", 0.0627, 0.9821, 0.6731], ["O", 0.306, 0.2404, 0.924], ["O", 0.4089, 0.3707, 0.4766], ["Al", 0.098, 0.6464, 0.6548], ["Al", 0.8017, 0.4366, 0.9061], ["Al", 0.3868, 0.8908, 0.9144], ["O", 0.8717, 0.5561, 0.7165], ["O", 0.3942, 0.7932, 0.5784], ["O", 0.2426, 0.167, 0.6322], ["Al", 0.8481, 0.8903, 0.9281], ["O", 0.6102, 0.5373, 0.5107], ["Al", 0.1715, 0.7314, 0.9078], ["O", 0.4393, 0.4972, 0.671], ["O", 0.2922, 0.2035, 0.8446], ["Al", 0.5671, 0.0854, 0.6983], ["Al", 0.6104, 0.4333, 0.5486], ["O", 0.8848, 0.9107, 0.4779], ["O", 0.4951, 0.6302, 0.7447], ["O", 0.0724, 0.1849, 0.5727], ["O", 0.5672, 0.2745, 0.8182], ["Al", 0.6215, 0.0139, 0.9033], ["O", 0.6703, 0.1148, 0.6606], ["O", 0.107, 0.1401, 0.4793], ["O", 0.0242, 0.7361, 0.6905], ["Al", 0.5357, 0.8434, 0.5863], ["O", 0.5606, 0.825, 0.7998], ["O", 0.2564, 0.2691, 0.5188], ["O", 0.1622, 0.782, 0.8182], ["Al", 0.5029, 0.0781, 0.5593], ["O", 0.5584, 0.5083, 0.8104], ["O", 0.6634, 0.4748, 0.7022], ["Al", 0.0598, 0.4481, 0.5582], ["O", 0.3565, 0.4805, 0.9477], ["O", 0.141, 0.5692, 0.555], ["Al", 0.8736, 0.8508, 0.5278], ["Al", 0.3499, 0.1042, 0.8082], ["O", 0.937, 0.0454, 0.7391], ["O", 0.3437, 0.8414, 0.754], ["O", 0.0777, 0.6188, 0.4751], ["O", 0.8538, 0.7801, 0.8952], ["O", 0.6887, 0.175, 0.9817], ["O", 0.9075, 0.4519, 0.5648], ["O", 0.4566, 0.1498, 0.5157], ["Al", 0.5081, 0.5048, 0.9305], ["Al", 0.2493, 0.1296, 0.8904], ["O", 0.868, 0.4521, 0.9568], ["Al", 0.7141, 0.1861, 0.5279], ["Al", 0.8471, 0.6691, 0.861], ["O", 0.4901, 0.3518, 0.5607], ["O", 0.6567, 0.4332, 0.9389], ["O", 0.1319, 0.1843, 0.7279], ["Al", 0.0491, 0.7044, 0.8038], ["O", 0.3237, 0.877, 0.6585], ["Mg", 0.7995, 0.15, 0.7477], ["O", 0.6657, 0.1537, 0.4793], ["Al", 0.939, 0.1174, 0.5698], ["O", 0.1985, 0.6051, 0.8773], ["O", 0.9864, 0.6226, 0.8429], ["O", 0.652, 0.1141, 0.5689], ["O", 0.4823, 0.5983, 0.8868], ["O", 0.7575, 0.2912, 0.8969], ["O", 0.3798, 0.6555, 0.8119], ["O", 0.9716, 0.9822, 0.5536], ["Al", 0.5324, 0.3998, 0.6939], ["O", 0.295, 0.4997, 0.7447], ["O", 0.2616, 0.9939, 0.8182], ["Al", 0.3497, 0.6467, 0.8648], ["Al", 0.6247, 0.6877, 0.5206], ["Al", 0.5526, 0.9462, 0.8317], ["O", 0.6048, 0.9033, 0.6264], ["O", 0.7618, 0.5547, 0.8781], ["Al", 0.5185, 0.2391, 0.7687], ["Al", 0.1218, 0.6803, 0.5194], ["O", 0.9384, 0.7684, 0.771], ["Mg", 0.212, 0.0069, 0.646], ["Al", 0.3833, 0.2135, 0.6446], ["O", 0.5137, 0.3194, 0.6457], ["Al", 0.221, 0.8832, 0.7871], ["O", 0.147, 0.3918, 0.5971], ["O", 0.0274, 0.26, 0.6551], ["Al", 0.0377, 0.2862, 0.7089], ["Al", 0.2169, 0.539, 0.6044], ["O", 0.9291, 0.0112, 0.9115], ["Al", 0.1511, 0.4873, 0.761], ["O", 0.1391, 0.6838, 0.9601], ["Al", 0.878, 0.2529, 0.6504], ["O", 0.0075, 0.562, 0.6277], ["Al", 0.0912, 0.0376, 0.723], ["O", 0.2506, 0.7574, 0.5117], ["Al", 0.4447, 0.7454, 0.776], ["O", 0.8025, 0.1567, 0.8082], ["Al", 0.4543, 0.2478, 0.9162], ["Al", 0.8742, 0.3497, 0.5242], ["O", 0.6062, 0.497, 0.5994], ["O", 0.1911, 0.3882, 0.8798], ["O", 0.8587, 0.1431, 0.6147], ["Al", 0.059, 0.8774, 0.5754], ["Al", 0.3957, 0.8214, 0.5215], ["O", 0.8666, 0.1925, 0.5307], ["O", 0.2599, 0.0298, 0.712], ["O", 0.1062, 0.0972, 0.8869], ["Al", 0.085, 0.5011, 0.8605], ["Al", 0.8101, 0.0174, 0.8233], ["O", 0.5079, 0.9364, 0.5445], ["Al", 0.8801, 0.5141, 0.613], ["Al", 0.9978, 0.3946, 0.9395], ["Al", 0.0351, 0.9621, 0.8736], ["O", 0.4831, 0.3753, 0.8903], ["Mg", 0.6973, 0.2186, 0.8473], ["O", 0.7838, 0.9261, 0.7815], ["Al", 0.3014, 0.4629, 0.6915], ["Al", 0.2835, 0.8116, 0.6124], ["O", 0.6089, 0.7165, 0.5737], ["O", 0.1897, 0.9184, 0.594], ["O", 0.7589, 0.7463, 0.5071], ["O", 0.4028, 0.8727, 0.968], ["Al", 0.9612, 0.661, 0.732], ["O", 0.6927, 0.7425, 0.7326], ["O", 0.9844, 0.2476, 0.949], ["O", 0.7124, 0.9565, 0.9387], ["O", 0.4886, 0.0616, 0.812], ["O", 0.5101, 0.9229, 0.8852], ["O", 0.7454, 0.7078, 0.8231], ["O", 0.8529, 0.3892, 0.4727], ["O", 0.4525, 0.1413, 0.6036], ["O", 0.3119, 0.019, 0.9186], ["O", 0.1154, 0.0888, 0.9754], ["Al", 0.4038, 0.2907, 0.522], ["O", 0.5684, 0.6066, 0.9705], ["Al", 0.7115, 0.7941, 0.782], ["O", 0.4976, 0.7289, 0.4997], ["O", 0.9527, 0.9637, 0.8282], ["O", 0.9879, 0.8132, 0.6174], ["Al", 0.1166, 0.2256, 0.5221], ["Mg", 0.6463, 0.8423, 0.6808], ["O", 0.3736, 0.9156, 0.4783], ["Al", 0.5039, 0.3955, 0.838], ["O", 0.6057, 0.6812, 0.6631], ["O", 0.1962, 0.6949, 0.6175], ["O", 0.8265, 0.3985, 0.6443], ["O", 0.3687, 0.4139, 0.8158], ["Al", 0.2561, 0.3852, 0.9268], ["Mg", 0.6237, 0.6113, 0.8487], ["O", 0.3531, 0.5054, 0.594], ["O", 0.0346, 0.3519, 0.518], ["O", 0.8696, 0.2846, 0.7081], ["Al", 0.025, 0.1127, 0.9325], ["Al", 0.9732, 0.8675, 0.6676], ["O", 0.093, 0.8505, 0.8994], ["O", 0.5237, 0.943, 0.7083], ["O", 0.9694, 0.4371, 0.8892], ["O", 0.7187, 0.3357, 0.5398], ["O", 0.1366, 0.4259, 0.9561], ["O", 0.8207, 0.865, 0.6611], ["O", 0.6872, 0.0014, 0.854], ["Al", 0.8394, 0.786, 0.6138], ["O", 0.5122, 0.2927, 0.9614], ["O", 0.1002, 0.9257, 0.7589]]}, "structure_after_r2scan": {"lattice_angstrom": [[11.81, 0.0, 0.0], [0.0, 11.81, 0.0], [0.0, 0.0, 32.697]], "sites_fractional": [["In", 0.9949, 0.0161, 0.4533], ["In", 0.2553, 0.2556, 0.4513], ["In", 0.9842, 0.4867, 0.4493], ["In", 0.2596, 0.7783, 0.4481], ["In", 0.4951, 0.0224, 0.4618], ["In", 0.7439, 0.2605, 0.44], ["In", 0.4852, 0.511, 0.4621], ["In", 0.7743, 0.7815, 0.4452], ["P", 0.1253, 0.3738, 0.4069], ["P", 0.3776, 0.1279, 0.4076], ["P", 0.1174, 0.8861, 0.4072], ["P", 0.3736, 0.6288, 0.4094], ["P", 0.6109, 0.3948, 0.4068], ["P", 0.8747, 0.1281, 0.403], ["P", 0.6179, 0.8898, 0.4109], ["P", 0.871, 0.6264, 0.4048], ["In", 0.0036, 0.2508, 0.3604], ["In", 0.2516, 0.0029, 0.3621], ["In", 0.0019, 0.7502, 0.3618], ["In", 0.2515, 0.5023, 0.3627], ["In", 0.5007, 0.2545, 0.3622], ["In", 0.747, 0.9989, 0.3613], ["In", 0.5035, 0.7525, 0.3639], ["In", 0.7469, 0.5011, 0.3606], ["P", 0.125, 0.125, 0.316], ["P", 0.375, 0.375, 0.316], ["P", 0.125, 0.625, 0.316], ["P", 0.375, 0.875, 0.316], ["P", 0.625, 0.125, 0.316], ["P", 0.875, 0.375, 0.316], ["P", 0.625, 0.625, 0.316], ["P", 0.875, 0.875, 0.316], ["In", 0.0, 0.0, 0.2709], ["In", 0.25, 0.25, 0.2709], ["In", 0.0, 0.5, 0.2709], ["In", 0.25, 0.75, 0.2709], ["In", 0.5, 0.0, 0.2709], ["In", 0.75, 0.25, 0.2709], ["In", 0.5, 0.5, 0.2709], ["In", 0.75, 0.75, 0.2709], ["P", 0.125, 0.375, 0.2257], ["P", 0.375, 0.125, 0.2257], ["P", 0.125, 0.875, 0.2257], ["P", 0.375, 0.625, 0.2257], ["P", 0.625, 0.375, 0.2257], ["P", 0.875, 0.125, 0.2257], ["P", 0.625, 0.875, 0.2257], ["P", 0.875, 0.625, 0.2257], ["In", 0.0, 0.25, 0.1806], ["In", 0.25, 0.0, 0.1806], ["In", 0.0, 0.75, 0.1806], ["In", 0.25, 0.5, 0.1806], ["In", 0.5, 0.25, 0.1806], ["In", 0.75, 0.0, 0.1806], ["In", 0.5, 0.75, 0.1806], ["In", 0.75, 0.5, 0.1806], ["P", 0.125, 0.125, 0.1354], ["P", 0.375, 0.375, 0.1354], ["P", 0.125, 0.625, 0.1354], ["P", 0.375, 0.875, 0.1354], ["P", 0.625, 0.125, 0.1354], ["P", 0.875, 0.375, 0.1354], ["P", 0.625, 0.625, 0.1354], ["P", 0.875, 0.875, 0.1354], ["In", 0.0087, 0.9902, 0.0904], ["In", 0.2554, 0.2468, 0.0905], ["In", 0.9976, 0.4968, 0.0881], ["In", 0.2503, 0.7495, 0.0905], ["In", 0.503, 0.9902, 0.0901], ["In", 0.7592, 0.246, 0.0916], ["In", 0.497, 0.5003, 0.0904], ["In", 0.7556, 0.7452, 0.0879], ["P", 0.1366, 0.3764, 0.0448], ["P", 0.3714, 0.1074, 0.0431], ["P", 0.1373, 0.8733, 0.042], ["P", 0.363, 0.6192, 0.0445], ["P", 0.637, 0.3821, 0.0499], ["P", 0.8792, 0.1127, 0.0473], ["P", 0.6237, 0.8664, 0.0422], ["P", 0.8698, 0.6163, 0.0382], ["In", 0.0376, 0.2115, 0.0103], ["In", 0.263, 0.983, 0.9881], ["In", 0.0048, 0.7517, 0.9991], ["In", 0.2238, 0.5346, 0.9913], ["In", 0.5372, 0.2187, 0.0186], ["In", 0.7514, 0.9973, 0.9996], ["In", 0.4934, 0.7351, 0.9995], ["In", 0.7167, 0.5052, 0.9909], ["Mg", 0.7313, 0.9821, 0.6173], ["O", 0.0785, 0.3882, 0.7231], ["O", 0.1259, 0.4097, 0.8108], ["O", 0.4225, 0.1136, 0.6883], ["Al", 0.4649, 0.42, 0.6146], ["Al", 0.3648, 0.8988, 0.7064], ["Al", 0.2366, 0.3244, 0.8332], ["O", 0.0654, 0.5874, 0.7616], ["O", 0.7914, 0.8514, 0.5739], ["O", 0.3564, 0.1679, 0.765], ["O", 0.308, 0.7496, 0.8951], ["O", 0.1973, 0.5096, 0.6606], ["Al", 0.2836, 0.1542, 0.717], ["O", 0.0118, 0.7564, 0.5362], ["O", 0.8795, 0.8625, 0.9792], ["Mg", 0.599, 0.1791, 0.6166], ["O", 0.5589, 0.1331, 0.9055], ["Al", 0.1307, 0.2331, 0.6163], ["Al", 0.4209, 0.4858, 0.7756], ["Al", 0.6486, 0.2537, 0.9392], ["Al", 0.7995, 0.4085, 0.6983], ["O", 0.6123, 0.1407, 0.7398], ["O", 0.2963, 0.2837, 0.685], ["Al", 0.6372, 0.6088, 0.6158], ["O", 0.7882, 0.6173, 0.6152], ["Al", 0.9362, 0.8982, 0.7718], ["Al", 0.6071, 0.5988, 0.7126], ["O", 0.4826, 0.3494, 0.744], ["O", 0.0542, 0.9546, 0.6722], ["O", 0.294, 0.2219, 0.9247], ["O", 0.409, 0.3573, 0.4774], ["Al", 0.0918, 0.6154, 0.6515], ["Al", 0.7887, 0.4164, 0.9057], ["Al", 0.3751, 0.8704, 0.9142], ["O", 0.8641, 0.5285, 0.7141], ["O", 0.3911, 0.7737, 0.5777], ["O", 0.237, 0.1406, 0.6315], ["Al", 0.8371, 0.8715, 0.9279], ["O", 0.6112, 0.5166, 0.5122], ["Al", 0.161, 0.7122, 0.9069], ["O", 0.4297, 0.4686, 0.67], ["O", 0.2804, 0.1803, 0.8447], ["Al", 0.5598, 0.0591, 0.6979], ["Al", 0.6094, 0.41, 0.5489], ["O", 0.8797, 0.8973, 0.4781], ["O", 0.4846, 0.6053, 0.7445], ["O", 0.069, 0.1655, 0.5725], ["O", 0.5545, 0.2483, 0.8176], ["Al", 0.6092, 0.992, 0.9035], ["O", 0.6646, 0.0901, 0.6607], ["O", 0.101, 0.1342, 0.4793], ["O", 0.0176, 0.703, 0.688], ["Al", 0.5324, 0.8216, 0.5861], ["O", 0.5496, 0.7998, 0.7994], ["O", 0.2564, 0.2521, 0.519], ["O", 0.1536, 0.7537, 0.8154], ["Al", 0.5008, 0.0547, 0.5578], ["O", 0.5483, 0.4819, 0.8103], ["O", 0.6528, 0.4482, 0.7021], ["Al", 0.0486, 0.4357, 0.5648], ["O", 0.3465, 0.4625, 0.9477], ["O", 0.14, 0.5472, 0.5537], ["Al", 0.8718, 0.8332, 0.5275], ["Al", 0.336, 0.0792, 0.8082], ["O", 0.9247, 0.0195, 0.7379], ["O", 0.3338, 0.8165, 0.7531], ["O", 0.0864, 0.6088, 0.4717], ["O", 0.8414, 0.7591, 0.8955], ["O", 0.6816, 0.1617, 0.9815], ["O", 0.8937, 0.4297, 0.5658], ["O", 0.4549, 0.1296, 0.5147], ["Al", 0.4979, 0.4869, 0.9307], ["Al", 0.2371, 0.1119, 0.8915], ["O", 0.857, 0.4355, 0.9557], ["Al", 0.7128, 0.1641, 0.5267], ["Al", 0.8354, 0.6482, 0.8611], ["O", 0.4892, 0.3276, 0.5616], ["O", 0.6453, 0.4156, 0.9383], ["O", 0.121, 0.1574, 0.7265], ["Al", 0.037, 0.6798, 0.8027], ["O", 0.3191, 0.8514, 0.6583], ["Mg", 0.7893, 0.1243, 0.7475], ["O", 0.6651, 0.1358, 0.4776], ["Al", 0.937, 0.0964, 0.5691], ["O", 0.1872, 0.5842, 0.8769], ["O", 0.9743, 0.6016, 0.8426], ["O", 0.6491, 0.0924, 0.5676], ["O", 0.471, 0.5769, 0.8864], ["O", 0.7435, 0.2719, 0.8959], ["O", 0.3705, 0.6308, 0.8117], ["O", 0.9684, 0.9601, 0.5535], ["Al", 0.5219, 0.3722, 0.6937], ["O", 0.2862, 0.4772, 0.7439], ["O", 0.2425, 0.9722, 0.8151], ["Al", 0.3387, 0.6251, 0.8646], ["Al", 0.6248, 0.666, 0.5209], ["Al", 0.541, 0.9198, 0.8322], ["O", 0.6024, 0.879, 0.6264], ["O", 0.7504, 0.5336, 0.8774], ["Al", 0.5065, 0.2141, 0.7682], ["Al", 0.1227, 0.6603, 0.5189], ["O", 0.9276, 0.7433, 0.7688], ["Mg", 0.2054, 0.9809, 0.6464], ["Al", 0.3782, 0.1842, 0.6438], ["O", 0.5065, 0.2916, 0.6454], ["Al", 0.2085, 0.8581, 0.785], ["O", 0.1525, 0.3691, 0.5967], ["O", 0.0211, 0.2395, 0.6538], ["Al", 0.031, 0.2628, 0.7078], ["Al", 0.2243, 0.5181, 0.6018], ["O", 0.9181, 0.9921, 0.9104], ["Al", 0.1431, 0.4631, 0.7607], ["O", 0.1323, 0.6692, 0.9596], ["Al", 0.8719, 0.2278, 0.65], ["O", 0.0032, 0.5311, 0.6219], ["Al", 0.0787, 0.0116, 0.722], ["O", 0.2503, 0.7393, 0.5115], ["Al", 0.4335, 0.7206, 0.7756], ["O", 0.7904, 0.1319, 0.8076], ["Al", 0.4424, 0.2268, 0.9169], ["Al", 0.8729, 0.3307, 0.5238], ["O", 0.6062, 0.4703, 0.6003], ["O", 0.1811, 0.3672, 0.8796], ["O", 0.8548, 0.1191, 0.614], ["Al", 0.0548, 0.8537, 0.5752], ["Al", 0.3953, 0.7993, 0.5203], ["O", 0.8658, 0.172, 0.5298], ["O", 0.2506, 0.0033, 0.7111], ["O", 0.0947, 0.0783, 0.8863], ["Al", 0.0745, 0.4792, 0.8601], ["Al", 0.7978, 0.9929, 0.823], ["O", 0.5092, 0.9123, 0.5432], ["Al", 0.8671, 0.4893, 0.6139], ["Al", 0.9864, 0.377, 0.9385], ["Al", 0.0245, 0.9439, 0.8727], ["O", 0.4716, 0.3522, 0.8899], ["Mg", 0.686, 0.1953, 0.8467], ["O", 0.7722, 0.9012, 0.7811], ["Al", 0.2911, 0.4349, 0.6911], ["Al", 0.2799, 0.7881, 0.6119], ["O", 0.605, 0.6937, 0.5739], ["O", 0.1846, 0.894, 0.5941], ["O", 0.7563, 0.7283, 0.5063], ["O", 0.3934, 0.8557, 0.9676], ["Al", 0.952, 0.6341, 0.7305], ["O", 0.683, 0.7155, 0.7324], ["O", 0.9736, 0.2302, 0.9482], ["O", 0.7028, 0.939, 0.9388], ["O", 0.4727, 0.0323, 0.8127], ["O", 0.5003, 0.8974, 0.8855], ["O", 0.7346, 0.685, 0.8228], ["O", 0.8553, 0.3745, 0.4725], ["O", 0.4485, 0.1126, 0.6029], ["O", 0.3025, 0.0001, 0.9176], ["O", 0.1093, 0.0747, 0.9738], ["Al", 0.4037, 0.2713, 0.5217], ["O", 0.5603, 0.5923, 0.9692], ["Al", 0.6995, 0.7695, 0.7816], ["O", 0.4956, 0.7011, 0.4986], ["O", 0.9413, 0.9405, 0.8272], ["O", 0.9815, 0.786, 0.6161], ["Al", 0.1146, 0.2162, 0.5233], ["Mg", 0.6389, 0.8157, 0.6808], ["O", 0.3746, 0.8946, 0.4772], ["Al", 0.4922, 0.3696, 0.8377], ["O", 0.5946, 0.6552, 0.663], ["O", 0.1923, 0.6707, 0.616], ["O", 0.8167, 0.3721, 0.6442], ["O", 0.3577, 0.3883, 0.8149], ["Al", 0.2449, 0.3678, 0.927], ["Mg", 0.6116, 0.588, 0.8483], ["O", 0.3615, 0.4935, 0.5911], ["O", 0.0318, 0.3414, 0.5216], ["O", 0.8635, 0.2602, 0.7075], ["Al", 0.0133, 0.0943, 0.9321], ["Al", 0.9684, 0.8374, 0.6669], ["O", 0.0832, 0.8312, 0.8974], ["O", 0.517, 0.9167, 0.7081], ["O", 0.9582, 0.416, 0.8879], ["O", 0.7155, 0.3132, 0.537], ["O", 0.1245, 0.4103, 0.9552], ["O", 0.8158, 0.8386, 0.6608], ["O", 0.675, 0.9779, 0.8539], ["Al", 0.8323, 0.7627, 0.613], ["O", 0.5022, 0.2747, 0.9612], ["O", 0.0869, 0.8985, 0.757]]}, "definitions": "The barrier for holes is the channel's valence edge less the insulator's, and that for electrons is the insulator's conduction edge less the channel's. By our own rule, the glass's valence edge passes over one filled level for every 20 anions, which in oxides usually puts it 0.2 to 0.7 eV under the highest, and with nitrogen can put it further. Its conduction edge passes over up to as many empty levels that are spread over fewer than ten atoms.", "run_times": ["r²SCAN and HSE06 on the channel's crystal in our DFT code (8 atoms): 28 s on 16 vCPUs (AMD EPYC).", "melt, quench and vibrations of the glass with PET-MAD, 6 runs (125 atoms): 3,907 to 4,171 s each on 4 vCPUs (AMD EPYC).", "r²SCAN relaxation of the glass in our DFT code, 6 runs (125 atoms): 93 to 195 s each on 16 vCPUs (AMD EPYC).", "levels of the glass in our DFT code, once with HSE06 and twice with dielectric-dependent PBE0, 6 runs (125 atoms): 194 to 330 s each on 16 vCPUs (AMD EPYC).", "melt and quench of the insulator on the channel with PET-MAD, 10 runs (274 atoms): 1,284 to 1,619 s each on 16 vCPUs (AMD EPYC).", "r²SCAN relaxation of the stack in our DFT code, 10 runs (274 atoms): 150 to 341 s each on 16 vCPUs (AMD EPYC, Intel Xeon)."]}